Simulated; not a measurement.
{"formula": "WS2", "space_group": "P6_3/mmc", "property": "a dopant's or impurity's charge states, levels and formation energy", "of": {"defect": "H on S's site"}, "series": ["Guests on S's site in WS2 (P6_3/mmc)", "H on S's site in different crystals"], "results": {"r²SCAN+rVV10": {"method": {"name": "r²SCAN+rVV10 supercell at one k-point, searched from several starting structures in PBEsol, corrected for its size, and set against HSE06's band edges, with the energies of the states that are stable or nearly so from a larger supercell of 114 atoms at four k-points", "program": "VASP 6.6.1 for the supercells and the alignment of the band edges, and our DFT code for the host's permittivities, gap in HSE06 and competing phases, with our own scripts for the search, the relaxations and the size correction", "known_error": "As it's run here, 16 levels of single donors were 0.12 eV from measured ones on average, or 39% of their mean depth. It gave no value for 4 more, which may be the harder ones. The tests of the method as it's run here weren't blind: the calculation, and our rules for which values count, were refined after results on those cases had been seen, though nothing was fitted to them. With earlier builds and no larger supercell, a blind test missed our pass mark on 20 donors, whose depths were 0.15 eV from measured ones on average (75% of the mean depth). Formation energies were checked only for 8 interstitial 3d metals in Si, and were 0.43 eV (16%) from measured ones on average, and mostly too low.", "formation_energies": "They are VASP's, all raised by 0.02 eV, which is our DFT code's difference from it on single points at a charge of 0, each with its own elements. That is because VASP's PAW files here are lighter."}, "values": {"host_band_gap_in_HSE06_eV": 1.58, "stable_charges": [1, 0, -1], "transition_levels": [{"charges": "+1/0", "above_valence_band_eV": 0.4, "below_conduction_band_eV": 1.18}, {"charges": "0/-1", "above_valence_band_eV": 0.98, "below_conduction_band_eV": 0.6}], "formation_energy_with_fermi_level_at_valence_band_top_eV": {"+1": 1.98, "0": 2.38, "-1": 3.37, "-2": 5.11}, "formation_energy_with_fermi_level_in_mid_gap_eV": 2.38, "growth_for_these_energies": {"favours_the_defect": "most", "chemical_potentials_from_elements_at_0_K_eV": {"H": -0.71, "S": -1.37}, "in_equilibrium_with": ["H₂ gas at 1000 K and 1 bar", "elemental W"]}, "unpaired_electrons": {"+1": 0, "0": 1, "-1": null}}, "bader_charges": {"method": "Bader's partition of r²SCAN+rVV10's density in our DFT code, on VASP's structures and spins, in units of e. They are usually much smaller than formal charges.", "by_the_cell's_charge": {"+1": {"guest": -0.44, "atom_that_it_replaces": -0.73, "nearest_neighbours": [{"element": "W", "count": 3, "mean_charge": 1.42, "in_the_perfect_crystal": 1.46}]}, "0": {"guest": -0.43, "atom_that_it_replaces": -0.73, "nearest_neighbours": [{"element": "W", "count": 3, "mean_charge": 1.38, "in_the_perfect_crystal": 1.46}]}, "−1": {"guest": -0.38, "atom_that_it_replaces": -0.73, "nearest_neighbours": [{"element": "W", "count": 2, "mean_charge": 1.35, "in_the_perfect_crystal": 1.46}]}}}, "second_code": {"method": "Our DFT code repeated the stable states in r²SCAN+rVV10 as single points on VASP's structures and spins, with its own PAW files and its own energies of the elements. It then searched each for a lower electronic state, with the spin free and the atoms held. The structures, the band edges, any change in a larger supercell and any hydrogen-like estimate are taken from the first calculation, so those aren't checked.", "levels_above_valence_band": {"(+1/0)": {"VASP_eV": 0.4, "dft_eV": 0.4, "difference_as_percent_of_the_gap": -0.2}, "(0/−1)": {"VASP_eV": 0.98, "dft_eV": 0.98, "difference_as_percent_of_the_gap": -0.1}}, "formation_energy_from_the_elements_in_mid_gap": {"VASP_eV": 3.02, "dft_eV": 3.05, "difference_as_percent": 0.8}, "search_by_charge": {"+1": "It found no state more than 0.05 eV lower.", "0": "It found no state more than 0.05 eV lower.", "−1": "It found no state more than 0.05 eV lower."}}, "g0w0": {"method": "Our DFT code ran G₀W₀ from r²SCAN, without spin–orbit coupling, on the host's own cell, with a k-mesh of 5×5×2, and on the defect's closed shells, with the supercell's 54 sites and one k-point. A closed shell's quasiparticle gives the level with the atoms held, and our own code corrects that for the cell's size, taking its charge as a point. It also adds the change that treating the layers as dielectric slabs makes to r²SCAN+rVV10's level in that cell. VASP's energy of the relaxation that follows is added where an electron leaves, and subtracted where one arrives. A level that takes several electrons at once is the mean of its steps. These levels weren't converged in the cell's size or checked against measurements, and a d or f level can depend strongly on the functional from which G₀W₀ starts.", "host's_gap_eV": 1.58, "levels": {"(+1/0)": {"r²SCAN+rVV10's_level_as_percent_of_HSE06's_gap": 25, "G₀W₀'s_level_above_its_valence_band_eV": 0.34, "as_percent_of_its_gap": 22, "steps": [{"from_charge": 1, "to_charge": 0, "G₀W₀'s_level_with_the_atoms_held_eV": 0.42, "r²SCAN+rVV10's_relaxation_energy_eV": 0.1, "change_in_a_larger_supercell_eV": 0.03}]}, "(0/−1)": {"r²SCAN+rVV10's_level_as_percent_of_HSE06's_gap": 62, "G₀W₀'s_level_above_its_valence_band_eV": 1.01, "as_percent_of_its_gap": 64, "steps": [{"from_charge": -1, "to_charge": 0, "G₀W₀'s_level_with_the_atoms_held_eV": 0.83, "r²SCAN+rVV10's_relaxation_energy_eV": 0.15, "change_in_a_larger_supercell_eV": 0.02}]}}}}, "HSE06": {"method": {"name": "HSE06 supercell at one k-point, with the atoms relaxed from where r²SCAN+rVV10 left them after a search in PBEsol, and corrected for its size, with r²SCAN+rVV10's changes of energy in a larger supercell of 114 atoms at four k-points", "program": "Our DFT code, after the semilocal runs in VASP 6.6.1, with our own scripts for the search, the relaxations and the size correction", "known_error": "As it's run here, 19 levels of single donors were 0.10 eV from measured ones on average, or 32% of their mean depth. It gave no value for 1 more, which may be the harder ones. The tests of the method as it's run here weren't blind: the calculation, and our rules for which values count, were refined after results on those cases had been seen, though nothing was fitted to them. With an earlier build of VASP, no larger supercell and the atoms held, a blind test missed our pass mark on 20 donors, whose depths were 0.13 eV from measured ones on average (59% of the mean depth)."}, "values": {"host_band_gap_eV": 1.59, "stable_charges": [1, 0, -1], "transition_levels": [{"charges": "+1/0", "above_valence_band_eV": 0.31, "below_conduction_band_eV": 1.28}, {"charges": "0/-1", "above_valence_band_eV": 0.88, "below_conduction_band_eV": 0.71}], "capture_of_a_carrier": {"charge_before": -1, "captures": "hole", "zero_phonon_line_eV": 0.88, "relaxation_energy_eV": 0.07, "mean_phonon_energy_meV": null, "huang_rhys_factor": null, "classical_barrier_to_nonradiative_capture_eV": null, "emission_peak_if_radiative_eV": 0.82, "emission_width_at_300_K_eV": 0.14}}}, "DD-RSH-CAM": {"method": {"name": "DD-RSH-CAM supercell at one k-point, with the atoms relaxed from where r²SCAN+rVV10 left them after a search in PBEsol, and corrected for its size, with r²SCAN+rVV10's changes of energy in a larger supercell of 114 atoms at four k-points", "program": "Our DFT code, after the semilocal runs in VASP 6.6.1, with our own scripts for the search, the relaxations and the size correction", "known_error": "As it's run here, 20 levels of single donors were 0.15 eV from measured ones on average, or 50% of their mean depth, and mostly too deep. The tests of the method as it's run here weren't blind: the calculation, and our rules for which values count, were refined after results on those cases had been seen, though nothing was fitted to them. With an earlier build of VASP, no larger supercell and the atoms held, a blind test missed our pass mark on 17 donors, whose depths were 0.19 eV from measured ones on average (79% of the mean depth)."}, "values": {"host_band_gap_eV": 1.62, "stable_charges": [1, 0, -1], "transition_levels": [{"charges": "+1/0", "above_valence_band_eV": 0.36, "below_conduction_band_eV": 1.26}, {"charges": "0/-1", "above_valence_band_eV": 0.92, "below_conduction_band_eV": 0.7}], "capture_of_a_carrier": {"charge_before": -1, "captures": "hole", "zero_phonon_line_eV": 0.92, "relaxation_energy_eV": 0.07, "mean_phonon_energy_meV": null, "huang_rhys_factor": null, "classical_barrier_to_nonradiative_capture_eV": null, "emission_peak_if_radiative_eV": 0.85, "emission_width_at_300_K_eV": 0.14}}}}, "formation_energy_from_the_elements_in_mid_gap": {"about": "The guest comes from its element at 0 K, and any atom that it replaces returns to its own, so no compound limits their chemical potentials. The Fermi level is in the middle of HSE06's gap, and each method has its own lowest charge there. The elements have r²SCAN's structures and magnetic orders in each method, but for weak moments and moves worth under 0.05 eV, and any change that r²SCAN found in a larger supercell is added in each. Unless it's noted otherwise, the r²SCAN and rev-vdW-DF2 values are VASP's, shifted by our DFT code's difference from it on single points in r²SCAN. The HSE06 value comes from the same code and supercells as its levels, with no dispersion forces. The rev-vdW-DF2 value comes from single points in VASP on r²SCAN's structures and spins, at each charge within 0.5 eV of the lowest in r²SCAN. HSE06's and rev-vdW-DF2's formation energies haven't been checked against measurements.", "r²SCAN+rVV10": {"program": "VASP, shifted towards our DFT code", "charge": 0, "energy_eV": 3.05}, "HSE06": {"program": "our DFT code", "charge": 0, "energy_eV": 2.95, "by_charge_with_fermi_level_at_valence_band_top_eV": {"+1": 2.63, "0": 2.95, "−1": 3.83}}, "rev-vdW-DF2": {"program": "VASP, shifted towards our DFT code", "charge": 0, "energy_eV": 3.05}, "agreement": {"on_the_sign": "they agree", "spread_eV": 0.1, "spread_as_percent_of_the_mean_size": 3}}, "explaining_quantities": {"about": "These are for the first supercell, and the charges that came out stable, except those whose energy is only an estimate. Each functional relaxes from the last one's structure, and stops once it's predicted to gain under 8 meV more (16 in r²SCAN, after its first step), so distances may be a few hundredths of an Å off its own minimum, or still the last one's. One k-point can split bonds that should be equal, by as much as 6% for a soft centre in a narrow gap, and so a splitting of that size doesn't show a real distortion. A guest's move off its site may be false too. Orbitals are Kohn–Sham ones at the supercell's one k-point, which misses the band edges, and count from that functional's own valence-band top with no correction for the cell's charge, so they aren't transition levels. The nearest atoms needn't all be bonded.", "host_band_edges_on_r²SCAN+rVV10's_structure_with_the_mean_potentials_aligned": {"r²SCAN+rVV10": {"valence_band_top_eV": 0.0, "conduction_band_bottom_eV": 1.15}, "HSE06": {"valence_band_top_eV": -0.25, "conduction_band_bottom_eV": 1.33}}, "host_static_permittivity_in_r²SCAN_principal_values": [5.4, 13.3, 13.3], "r²SCAN+rVV10": {"moments_and_shares": "within VASP's atomic spheres", "nearest_atoms_of_the_replaced_atom_Å": {"W": [2.4, 2.41, 2.41]}, "by_charge": {"+1": {"no_atom_moved_in_this_functional": true, "nearest_atoms_Å": {"W": [2.05, 2.05, 2.06]}, "guest_off_its_site_Å": 0.57, "largest_move_of_a_host_atom_Å": 0.05, "the_cell's_moment_μB": 0, "highest_filled_orbital": {"eV": -0.43, "percent_on_the_guest": 0}, "lowest_empty_orbital": {"eV": 0.1, "percent_on_the_guest": 0}}, "0": {"no_atom_moved_in_this_functional": true, "nearest_atoms_Å": {"W": [2.01, 2.05, 2.07]}, "guest_off_its_site_Å": 0.6, "largest_move_of_a_host_atom_Å": 0.07, "the_cell's_moment_μB": 1, "moment_on_the_guest_μB": -0.01, "highest_filled_orbital": {"eV": 0.2, "percent_on_the_guest": 0}, "lowest_empty_orbital": {"eV": 0.71, "percent_on_the_guest": 0}}, "-1": {"is_settled": false, "no_atom_moved_in_this_functional": true, "nearest_atoms_Å": {"W": [1.81, 2.07, 2.56]}, "guest_off_its_site_Å": 0.7, "largest_move_of_a_host_atom_Å": 0.16, "the_cell's_moment_μB": 0, "highest_filled_orbital": {"eV": 0.7, "percent_on_the_guest": 1}, "lowest_empty_orbital": {"eV": 1.46, "percent_on_the_guest": 0}}}}, "HSE06": {"moments_and_shares": "Hirshfeld's and Voronoi's, in our DFT code", "nearest_atoms_of_the_replaced_atom_Å": {"W": [2.39, 2.4, 2.4]}, "by_charge": {"+1": {"nearest_atoms_Å": {"W": [2.06, 2.07, 2.08]}, "guest_off_its_site_Å": 0.52, "largest_move_of_a_host_atom_Å": 0.05, "the_cell's_moment_μB": 0, "highest_filled_orbital": {"eV": -0.47, "percent_on_the_guest": 0}, "lowest_empty_orbital": {"eV": 0.47, "percent_on_the_guest": 10}}, "0": {"no_atom_moved_in_this_functional": true, "nearest_atoms_Å": {"W": [2.0, 2.05, 2.07]}, "guest_off_its_site_Å": 0.6, "largest_move_of_a_host_atom_Å": 0.07, "the_cell's_moment_μB": 1, "moment_on_the_guest_μB": 0.02, "highest_filled_orbital": {"eV": 0.08, "percent_on_the_guest": 11}, "lowest_empty_orbital": {"eV": 1.1, "percent_on_the_guest": 11}}, "-1": {"no_atom_moved_in_this_functional": true, "nearest_atoms_Å": {"W": [1.96, 1.99, 2.25]}, "guest_off_its_site_Å": 0.62, "largest_move_of_a_host_atom_Å": 0.06, "the_cell's_moment_μB": 2, "moment_on_the_guest_μB": 0.04, "highest_filled_orbital": {"eV": 0.71, "percent_on_the_guest": 11}, "lowest_empty_orbital": {"eV": 1.92, "percent_on_the_guest": 6}}}}, "DD-RSH-CAM": {"moments_and_shares": "Hirshfeld's and Voronoi's, in our DFT code", "nearest_atoms_of_the_replaced_atom_Å": {"W": [2.39, 2.4, 2.4]}, "by_charge": {"+1": {"nearest_atoms_Å": {"W": [2.06, 2.07, 2.07]}, "guest_off_its_site_Å": 0.53, "largest_move_of_a_host_atom_Å": 0.06, "the_cell's_moment_μB": 0, "highest_filled_orbital": {"eV": -0.46, "percent_on_the_guest": 0}, "lowest_empty_orbital": {"eV": 0.54, "percent_on_the_guest": 10}}, "0": {"nearest_atoms_Å": {"W": [2.03, 2.06, 2.08]}, "guest_off_its_site_Å": 0.58, "largest_move_of_a_host_atom_Å": 0.07, "the_cell's_moment_μB": 1, "moment_on_the_guest_μB": 0.02, "highest_filled_orbital": {"eV": 0.11, "percent_on_the_guest": 10}, "lowest_empty_orbital": {"eV": 1.15, "percent_on_the_guest": 11}}, "-1": {"nearest_atoms_Å": {"W": [1.95, 2.0, 2.24]}, "guest_off_its_site_Å": 0.63, "largest_move_of_a_host_atom_Å": 0.06, "the_cell's_moment_μB": 2, "moment_on_the_guest_μB": 0.04, "highest_filled_orbital": {"eV": 0.71, "percent_on_the_guest": 11}, "lowest_empty_orbital": {"eV": 1.96, "percent_on_the_guest": 6}}}}}, "structure": {"host": {"relaxed_in": "r²SCAN+rVV10", "relaxed_by": "our DFT code", "cell": {"a": 3.17, "c": 12.494}, "sites": [["W", "2c", "1/3", "2/3", 0.25], ["S", "4f", "1/3", "2/3", 0.6249]], "starting_structure": "a measured one from the Crystallography Open Database"}, "defect_in_r²SCAN+rVV10": {"supercell_vectors_Å": [[9.511, 0.0, 0.0], [4.756, 8.237, 0.0], [0.0, 0.0, 12.494]], "the_16_nearest_atoms_from_the_guest_by_charge_Å": {"+1": [["W", -0.02, 1.79, 0.99], ["W", -1.55, -0.91, 0.98], ["W", 1.55, -0.93, 0.99], ["S", -0.01, -0.02, 2.57], ["S", 1.55, 2.68, -0.59], ["S", 3.11, -0.02, -0.59], ["S", -1.58, 2.69, -0.6], ["S", -3.14, -0.02, -0.59], ["S", 1.55, -2.73, -0.6], ["S", -1.57, -2.73, -0.59], ["W", 3.14, 1.8, 0.97], ["W", -3.14, 1.8, 0.97], ["W", 0.0, -3.65, 0.97], ["S", 1.55, 2.73, 2.53], ["S", 3.15, -0.04, 2.53], ["S", -1.57, 2.74, 2.53]], "0": [["W", 0.02, 1.77, 0.94], ["W", -1.58, -0.86, 0.98], ["W", 1.61, -0.86, 0.98], ["S", 0.01, 0.0, 2.55], ["S", -1.56, -2.68, -0.61], ["S", 1.58, -2.68, -0.61], ["S", -1.55, 2.71, -0.63], ["S", -3.13, 0.01, -0.62], ["S", 1.58, 2.71, -0.63], ["S", 3.15, 0.02, -0.62], ["W", 0.02, -3.61, 0.93], ["W", -3.13, 1.82, 0.94], ["W", 3.17, 1.83, 0.94], ["S", -1.54, 2.75, 2.49], ["S", 1.57, 2.74, 2.49], ["S", -1.59, -2.74, 2.49]], "-1, not settled": [["W", -1.14, -0.88, 1.09], ["W", 0.59, 1.7, 1.02], ["W", 2.14, -0.85, 1.11], ["S", 0.5, -0.05, 2.63], ["S", -2.67, -0.02, -0.53], ["S", -1.04, 2.66, -0.5], ["S", -1.09, -2.7, -0.51], ["W", -2.65, 1.79, 1.05], ["S", 2.08, -2.67, -0.49], ["S", 2.11, 2.66, -0.54], ["S", 3.64, 0.01, -0.52], ["S", -2.71, -0.01, 2.64], ["W", 0.5, -3.63, 1.04], ["S", -1.03, 2.69, 2.58], ["S", -1.09, -0.92, -3.63], ["S", -1.1, -2.78, 2.6]]}}}, "notes": {"on all the methods": ["Charges from +1 to −3 were calculated, in a supercell of 54 atoms whose images lie 9.5 Å apart. There, at one mean-value k-point, away from Γ, VASP relaxed 38 defect structures with PBEsol, and then, with r²SCAN+rVV10, the best at each charge that the defect held. A relaxation stops, often at its first step in the second functional, once it is predicted to gain under 4 meV more in the first or 8 meV in the second (16 after its first step), and that gain is counted. One that runs out of steps may have up to 50 meV left. The size correction (after Kumagai and Oba) uses a static permittivity of 5.4 to 13.3 by axis. That correction takes the crystal as uniform, and served for the search's comparisons of sites, structures and spins in PBEsol and r²SCAN+rVV10, and for relaxation energies. For the formation energies and levels it was then replaced, in each functional and supercell, by a like correction for a Gaussian charge in a stack of dielectric slabs, one for each layer, with 0.8 Å of vacuum between them and the same overall permittivities. That includes a dipole across the nearest gap between layers, whose size was matched to the far atoms' potentials. None of the tests against measurements used the slabs. Of the structures in PBEsol, 16 began from random distortions, at charges of +1, 0, −1 and −2. Where PBEsol left other forms near the best there, the lowest few were relaxed in r²SCAN+rVV10 too. Last, five in PBEsol began from the best structure of a nearby charge. That stage found no clearly lower state that is counted. Since the first supercell's size can decide between close structures, three more of them, at charges of 0 and −1, were relaxed in r²SCAN+rVV10 in a larger one too. No clearly lower state came of that.", "Only the nearest neighbours are listed, so longer bonds may be left out.", "Every value leaves out spin–orbit coupling, which in r²SCAN+rVV10 narrows the host's gap by 0.05 eV (4%).", "The host was relaxed with its symmetry kept. On a coarser k-mesh that both codes took, VASP's gap with the supercell's PAW files differs from our DFT code's in HSE06 by +0.033 eV (+2.1%), and in DD-RSH-CAM by +0.042 eV (+2.6%). The conduction-band bottom is set by our DFT code's gap, so depths below it from VASP's cells would change by as much against VASP's own.", "DD-RSH-CAM's share of exact exchange comes from the electronic permittivity in r²SCAN, and wasn't made self-consistent. Fitted to the screening in the random-phase approximation on r²SCAN's bands, its inverse range is 1.40 Å⁻¹.", "The search can still miss a lower structure. In 91 settled defects of a random sample, twelve further random starting structures at each charge that they held lowered the least energy at some Fermi level by over 0.1 eV in 11, in r²SCAN's first supercell. The median of those falls was 0.4 eV (17% of the gap), and the largest 1.9 eV. Counting unstable charges too, 27 of 424 states fell by over 0.1 eV. This record's values include no such further random structures.", "To scale any error here, 0.1 eV is 6.3% of this crystal's gap in HSE06. The tests and other runs of ours that the methods' notes cite mostly used earlier builds of the programs."], "on r²SCAN+rVV10": ["Aligned by the mean electrostatic potential, HSE06's valence-band top lies 0.25 eV below r²SCAN+rVV10's, and its conduction-band bottom 0.19 eV above r²SCAN+rVV10's, whose gap is 1.15 eV with the supercell's settings. Unless it is said below, a deep level stays put while those edges move, so its depth changes by that edge's shift.", "With r²SCAN+rVV10, VASP also relaxed the states that are stable or nearly so in a larger supercell, of 114 atoms whose images lie 13.8 Å apart, and corrected them likewise. That changed their energies by −0.06 eV at +1, −0.04 eV at 0, −0.01 eV at −1 and −0.08 eV at −2. In that cell they and the perfect crystal were last relaxed with four k-points in place of one, which by itself changed their energies by up to 0.04 eV. The results include those changes, while the structures and the relaxation that follows a capture are the first cell's. Any other charge takes the change of the nearest one that was repeated. Counting from the valence-band top, the first cell alone gave (+1/0) at 0.38 eV; (0/−1) at 0.96 eV.", "Where one more hole or electron leaves the structure and the other spins much as they were, the number of such carriers that are taken to move with their band edge grows by at most one, and beyond the stable charges it doesn't fall. ", "At a charge of +1, it has 3 W at 2.05 Å, where S had 3 W at 2.41 Å, and lies 0.6 Å off the site. At a charge of 0, with one unpaired electron and 78% of the atoms' spin on two W, it has 3 W at 2.01 to 2.07 Å, where S had 3 W at 2.41 Å, and lies 0.6 Å off the site. At a charge of −1, it has 3 W at 1.81 to 2.56 Å, where S had 3 W at 2.41 Å, and lies 0.7 Å off the site.", "At a charge of −1 the defect can capture a hole from the valence-band top, which frees 0.98 eV. The atoms then move, by 2.0 amu^½ Å in mass-weighted distance, and give 0.16 eV to phonons, so the emission peaks at 0.83 eV. By the forces that set off that motion, the phonons' mean energy is 56 meV. That makes the band 0.22 eV wide at half its height in the cold, and 0.25 eV at 300 K. The two states' parabolas cross 1.1 eV up, which is the classical barrier to capture without light. Any error in HSE06's gap passes into these energies. Stiff modes rule the phonons' mean energy, and far softer ones the atoms' motion, so that Huang–Rhys factor can't be trusted. In our tests of an earlier version of this method in GaN, emission peaks were 0.15 to 0.9 eV too low, or 4 to 26% of its gap.", "Each layer's mean position in its plane was held, since in a supercell one defect can make whole layers slide, as it couldn't in a large crystal. The spin isn't settled, since in the first supercell, with two unpaired electrons the charge of −1 lies only about 0.02 eV higher than with none.", "With the Fermi level at the valence-band top, the formation energy is 7.59 eV at a charge of −3. By these runs that charge is never stable, and in a larger cell the defect may not keep it.", "H₂ is taken as no richer than at 1000 K and 1 bar, and all else is at 0 K. ", "The chemical potentials rest on energies at 0 K in r²SCAN+rVV10, by our DFT code, of the elements, the host and any competing phases, each relaxed within its symmetry and searched for lower magnetic states in small cells. Those phases were picked from lists of known and predicted crystals by earlier calculations and learned potentials' estimates, so one may have been missed. Unmeasured cells that seem to be only the host with a little of the guest weren't counted."], "on HSE06": ["Our DFT code then relaxed the perfect cell and six of the defect's structures in HSE06, on the same lattice but without dispersion forces. The perfect cell's atoms moved by up to 0.01 Å, which gained 0.04 eV, and the defect's structures were given the same moves beforehand. The valence-band top and the gap of 1.59 eV are HSE06's by our DFT code for the crystal's own cell, whose atoms were relaxed likewise, but on a k-mesh and with its symmetry kept. That widened the gap by 0.01 eV.", "At each structure's end our DFT code searched for a lower electronic state, with the net spin free. The atoms were held in that search, so it can miss a state that is lower only once they have moved. At a charge of −3 the state that counts is that search's, with opposed moments and no net spin, and lies 0.32 eV below the state with no net spin from which the search began, which is part of its gain on relaxing.", "With r²SCAN+rVV10, VASP also relaxed the states that are stable or nearly so in a larger supercell, of 114 atoms whose images lie 13.8 Å apart, and corrected them likewise. That changed their energies by −0.06 eV at +1, −0.04 eV at 0, −0.01 eV at −1 and −0.08 eV at −2. In that cell they and the perfect crystal were last relaxed with four k-points in place of one, which by itself changed their energies by up to 0.04 eV. HSE06 wasn't run in that cell, and its energies at those charges are given the same changes. Any other charge takes the change of the nearest one that was repeated.", "As the Fermi level rises through the gap, the defect's charge goes from +1 to 0, then −1. (+1/0) lies 0.31 eV above the valence-band top and 1.28 eV below the conduction-band bottom. (0/−1) lies 0.88 eV above the valence-band top and 0.71 eV below the conduction-band bottom.", "Counting from the valence-band top, the study from r²SCAN+rVV10's energies, in HSE06's gap of 1.58 eV on r²SCAN's structure, has (+1/0) at 0.40 eV; (0/−1) at 0.98 eV.", "At a charge of +1, it has 3 W at 2.07 Å, where S had 3 W at 2.40 Å, and lies 0.5 Å off the site. At a charge of 0, with one unpaired electron and 71% of the atoms' spin on two W, it has 3 W at 2.00 to 2.07 Å, where S had 3 W at 2.40 Å, and lies 0.6 Å off the site. At a charge of −1, with two unpaired electrons and 78% of the atoms' spin on three W, it has 3 W at 1.96 to 2.25 Å, where S had 3 W at 2.40 Å, and lies 0.6 Å off the site.", "The defect's own relaxation in HSE06 gained 0.00 eV at +1, 0.00 eV at 0, 0.00 eV at −1, 0.01 eV at −2 and 0.33 eV at −3.", "At a charge of −1 the defect can capture a hole from the valence-band top, which frees 0.88 eV. The atoms then move, by 1.6 amu^½ Å in mass-weighted distance, and give 0.07 eV to phonons, so the emission peaks at 0.82 eV. They relax too little within the cell for the phonons' energy to be told from noise, but by a classical estimate the band is 0.14 eV wide at half its height at 300 K. As it came, that energy is 33 meV, for a Huang–Rhys factor of 2.0, which is only for information. The two states' parabolas cross 2.5 eV up, which is the classical barrier to capture without light. Any error in HSE06's gap passes into these energies. With so little relaxation the barrier can't be told from noise either. This hybrid's light, as it's calculated here, wasn't checked against measurement. This capture's relaxation rests on one k-point in the first supercell, and has no usable check on more. ", "Each layer's mean position in its plane was held, since in a supercell one defect can make whole layers slide, as it couldn't in a large crystal."], "on DD-RSH-CAM": ["Our DFT code then relaxed the perfect cell and six of the defect's structures in DD-RSH-CAM, on the same lattice but without dispersion forces. The perfect cell's atoms moved by up to 0.01 Å, which gained 0.03 eV, and the defect's structures were given the same moves beforehand. The valence-band top and the gap of 1.62 eV are DD-RSH-CAM's by our DFT code for the crystal's own cell, whose atoms were relaxed likewise, but on a k-mesh and with its symmetry kept. That widened the gap by 0.01 eV. DD-RSH-CAM's share of exact exchange falls from 100% at short range to 9% at long range, which is the inverse of the crystal's electronic permittivity, and is half way between at 0.3 Å. Where a band edge is made of d levels whose shell isn't full, DD-RSH-CAM's gap can be far too wide: by 1 to 3 eV in the monoxides from MnO to NiO (Liu et al., 2020, J. Phys.: Condens. Matter 32, 015502). In our tests it is 0.7 eV too wide in TiO₂, whose shell is empty, and in LiCoO₂, whose cobalt has no moment, it is 6.5 eV where HSE06 gives 4.2.", "At each structure's end our DFT code searched for a lower electronic state, with the net spin free. The atoms were held in that search, so it can miss a state that is lower only once they have moved. At a charge of −3 the state that counts is that search's, with opposed moments and no net spin, and lies 0.24 eV below the state with no net spin from which the search began, which is part of its gain on relaxing.", "With r²SCAN+rVV10, VASP also relaxed the states that are stable or nearly so in a larger supercell, of 114 atoms whose images lie 13.8 Å apart, and corrected them likewise. That changed their energies by −0.06 eV at +1, −0.04 eV at 0, −0.01 eV at −1 and −0.08 eV at −2. In that cell they and the perfect crystal were last relaxed with four k-points in place of one, which by itself changed their energies by up to 0.04 eV. DD-RSH-CAM wasn't run in that cell, and its energies at those charges are given the same changes. Any other charge takes the change of the nearest one that was repeated.", "As the Fermi level rises through the gap, the defect's charge goes from +1 to 0, then −1. (+1/0) lies 0.36 eV above the valence-band top and 1.26 eV below the conduction-band bottom. (0/−1) lies 0.92 eV above the valence-band top and 0.70 eV below the conduction-band bottom.", "Counting from the valence-band top, the study from r²SCAN+rVV10's energies, in HSE06's gap of 1.6 eV, has (+1/0) at 0.40 eV; (0/−1) at 0.98 eV. That puts (+1/0) 1.18 eV and (0/−1) 0.60 eV below HSE06's conduction-band bottom.", "At a charge of +1, it has 3 W at 2.07 Å, where S had 3 W at 2.40 Å, and lies 0.5 Å off the site. At a charge of 0, with one unpaired electron and 72% of the atoms' spin on two W, it has 3 W at 2.03 to 2.08 Å, where S had 3 W at 2.40 Å, and lies 0.6 Å off the site. At a charge of −1, with two unpaired electrons and 78% of the atoms' spin on three W, it has 3 W at 1.95 to 2.24 Å, where S had 3 W at 2.40 Å, and lies 0.6 Å off the site.", "The defect's own relaxation in DD-RSH-CAM gained 0.01 eV at +1, 0.01 eV at 0, 0.01 eV at −1, 0.01 eV at −2 and 0.25 eV at −3.", "At a charge of −1 the defect can capture a hole from the valence-band top, which frees 0.92 eV. The atoms then move, by 1.6 amu^½ Å in mass-weighted distance, and give 0.07 eV to phonons, so the emission peaks at 0.85 eV. They relax too little within the cell for the phonons' energy to be told from noise, but by a classical estimate the band is 0.14 eV wide at half its height at 300 K. As it came, that energy is 35 meV, for a Huang–Rhys factor of 2.0, which is only for information. The two states' parabolas cross 2.6 eV up, which is the classical barrier to capture without light. Any error in DD-RSH-CAM's gap passes into these energies. With so little relaxation the barrier can't be told from noise either. This hybrid's light, as it's calculated here, wasn't checked against measurement. This capture's relaxation rests on one k-point in the first supercell, and has no usable check on more. ", "Each layer's mean position in its plane was held, since in a supercell one defect can make whole layers slide, as it couldn't in a large crystal."]}, "run_times": ["HSE06 single point, with a search for lower states, in our DFT code, 2 runs (54 atoms): 17 to 18 s each on one H200.", "HSE06 relaxation, with a search for lower states, in our DFT code, 7 runs (54 atoms): 14 to 37 s each on one H200.", "HSE06 band edges of the host in our DFT code, 2 runs (6 atoms): 16 s each on 16 vCPUs (Intel Xeon).", "HSE06 relaxation of the host's own cell in our DFT code (6 atoms): 15 s on 8 vCPUs (AMD EPYC).", "DD-RSH-CAM single point, with a search for lower states, in our DFT code, 2 runs (54 atoms): 24 to 30 s each on one H200.", "DD-RSH-CAM relaxation, with a search for lower states, in our DFT code, 7 runs (54 atoms): 18 to 44 s each on one H200.", "DD-RSH-CAM band edges of the host in our DFT code, 2 runs (6 atoms): 20 to 51 s each on 16 vCPUs (Intel Xeon).", "DD-RSH-CAM relaxation of the host's own cell in our DFT code (6 atoms): 13 s on 8 vCPUs (AMD EPYC).", "HSE06 single point of a reference in our DFT code, 2 runs (2 to 32 atoms): 5 to 83 s each on 8 vCPUs (AMD EPYC).", "r²SCAN+rVV10 single point, with a search for lower states, in our DFT code, 4 runs (54 atoms): 60 to 179 s each on 8 vCPUs (Intel Xeon).", "r²SCAN+rVV10 single point of a reference in our DFT code, 2 runs (2 to 32 atoms): 4 to 7 s each on 8 vCPUs (AMD EPYC).", "G₀W₀ of the host in our DFT code (6 atoms): 14 s on 16 vCPUs (Intel Xeon).", "G₀W₀ of a doped supercell in our DFT code, 2 runs (54 atoms): 45 to 146 s each on 16 vCPUs (AMD EPYC, Intel Xeon)."]}